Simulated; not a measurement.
{"formula": "Ga2GeSe6", "space_group": "C2/c", "property": "orbital make-up of the electronic states", "method": {"name": "r²SCAN+rVV10, with Löwdin's projections of the states", "program": "our DFT code", "known_error": "In our tests on 61 crystals, our DFT code and VASP agreed within 0.05 eV on a centre and 1 point on a share nine times in ten, but another choice of orbitals often changes a share by 10 to 60% of itself, and typically moves a centre by 0.1 eV, or by 0.3 for an early metal's d and 0.7 for a metal's p."}, "notes": ["Our DFT code projects the states on free atoms' orbitals, made orthogonal by Löwdin's method, and our own script averages over energy, so counts and shares are approximate.", "A shell's centre is the mean energy of the middle 80% of its filled states, over all its element's atoms, and its marks are the means around their 10% and 90% points. Its count includes its share of the bonds, so a formally empty shell has one too.", "Energies are from the valence-band top, and states are counted down to −17 eV. A shell may have gaps between its marks, so its centre is a mean and needn't be a level. Weight in a distant band can pull a mark far out, and the centre too.", "The shares of the highest filled and the lowest empty state are means over any states that are degenerate with them. Those within 0.3 eV can differ, since a flatter band nearby can outweigh that state.", "The rest of the states lies in shells that aren't named, such as most elements' outer s, or in no orbital, as between the atoms.", "These states are calculated without spin–orbit coupling, which would split Se 4p.", "The remaining notes are on the crystal's structure and ground state.", "The gap in r²SCAN+rVV10 is typically 20 to 30% too narrow, by our tests."], "caution": "The crystal's structure or ground state is in some doubt; see the notes after the results.", "structure": {"cell": {"a": 11.463, "b": 16.368, "c": 5.704, "beta": 108.71}, "sites": [["Ga", "8f", 0.2159, 0.1537, 0.4686], ["Ge", "4e", 0, 0.3415, 0.25], ["Se", "8f", 0.0753, 0.0806, 0.1472], ["Se", "8f", 0.117, 0.2673, 0.6209], ["Se", "8f", 0.1577, 0.4162, 0.1695]], "relaxed_in": "r²SCAN+rVV10", "starting_structure": "a calculated one from the Alexandria database"}, "values": {"filled_shells": {"Ga 4s": {"electrons_per_atom": 1.1, "centre_eV": -6.93, "lower_mark_eV": -13.8, "upper_mark_eV": -3.6}, "Ga 4p": {"electrons_per_atom": 1.7, "centre_eV": null, "lower_mark_eV": null, "upper_mark_eV": -1.5}, "Ge 4s": {"electrons_per_atom": 1.3, "centre_eV": -9.25, "lower_mark_eV": -14.3, "upper_mark_eV": -6.7}, "Ge 4p": {"electrons_per_atom": 2.2, "centre_eV": null, "lower_mark_eV": null, "upper_mark_eV": -2.3}, "Se 4p": {"electrons_per_atom": 4.3, "centre_eV": -2.42, "lower_mark_eV": -5.6, "upper_mark_eV": -0.5}}, "shares_within_0.3_eV_of_the_valence_band_top_percent": {"Se 4p": 93, "Ga 4p": 3, "Ga 4s": 1, "Ge 4p": 1, "the rest": 2}, "shares_within_0.3_eV_of_the_conduction_band_bottom_percent": {"Se 4p": 59, "Ge 4s": 26, "Ga 4p": 5, "Ge 4p": 2, "Ga 4s": 2, "the rest": 6}, "shares_of_the_highest_filled_state_percent": {"Se 4p": 95, "Ga 4p": 2, "Ge 4p": 1, "the rest": 1}, "shares_of_the_lowest_empty_state_percent": {"Se 4p": 53, "Ge 4s": 26, "Ge 4p": 5, "Ga 4p": 5, "Ga 4s": 5, "the rest": 6}}, "ground_state": {"method": "r²SCAN+rVV10", "program": "our DFT code", "energy_above_hull_meV_per_atom": 84, "magnetic_order": "none"}, "notes_on_the_results": {"notes": ["Part of Ga 4p lies far down, among the s bands, which pull its lower mark down to −13.8 eV, and can pull its centre too, which comes out at −5.79 eV, so neither is given as a value.", "Part of Ge 4p lies far down, among the s bands, which pull its lower mark down to −13.0 eV, and can pull its centre too, which comes out at −5.42 eV, so neither is given as a value.", "The remaining notes are on the crystal's structure and ground state.", "The crystal's relaxation moved far from the starting structure."]}, "run_times": {"this_property": ["Our DFT code, r²SCAN+rVV10 single point with density of states (18 atoms, 45 k-points, 360-point k-mesh for the density of states): 59 s on 16 vCPUs (AMD EPYC)."]}}